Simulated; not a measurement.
{"formula": "Ag3GaS3", "space_group": "P2_1/c", "property": "band gap", "method": {"name": "HSE06, without phonons or spin–orbit coupling, but for the values that name the coupling", "program": "dft", "known_error": "In our tests on 80 compounds of Cu or Ag, HSE06 missed the measured gap by 0.35 eV on average, and was usually too narrow."}, "notes": ["Coordinates of k are in the reciprocal axes of the conventional cell."], "structure": {"cell": {"a": 6.451, "b": 6.618, "c": 13.505, "beta": 92.27}, "sites": [["Ag", "4e", 0.0391, 0.1109, 0.1936], ["Ag", "4e", 0.3164, 0.06, 0.917], ["Ag", "4e", 0.3461, 0.6831, 0.7988], ["Ga", "4e", 0.1509, 0.5973, 0.0789], ["S", "4e", 0.2099, 0.0579, 0.4296], ["S", "4e", 0.267, 0.0665, 0.72], ["S", "4e", 0.27, 0.5864, 0.5859]], "relaxed_in": "r²SCAN", "starting_structure": "a calculated one from the Alexandria database"}, "values": {"band_gap_eV": 1.31, "gap_type": "indirect", "valence_top_at": "zone-boundary point k = (0.5, 0, 0)", "conduction_bottom_at": "Γ", "least_direct_gap_eV": 1.51, "least_direct_gap_at": "Γ", "band_gap_with_spin_orbit_eV": 1.31}, "ground_state": {"method": "r²SCAN", "program": "dft", "energy_above_hull_meV_per_atom": 39, "band_gap_eV": 0.69, "magnetic_order": "none"}, "notes_on_the_results": {"notes": ["Spin–orbit coupling doesn't change the gap in r²SCAN on this structure, and so is taken not to change HSE06's."]}, "run_times": {"this_property": ["HSE06 single point with band energies (28 atoms, 24 k-points, bands at 3 k-points): 32 s on 32 vCPUs (AMD EPYC).", "r²SCAN+SOC single point with band energies (28 atoms, 24 k-points, with a search for the band edges over many further k-points): 49 s on 16 vCPUs (AMD EPYC).", "Together these used 30 vCPU-minutes.", "Of these, the runs added for a study of the band edges with spin–orbit coupling (methods run: r²SCAN+SOC) used 13 vCPU-minutes.", "A calculation may also rest on runs that weren't added for it."]}}